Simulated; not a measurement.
{"formula": "Sc4Ni2ZnGa", "space_group": "R-3m", "property": "plasma frequency and Fermi velocity", "method": {"name": "r²SCAN", "program": "The DFT code and BoltzTraP2 26.3.1", "known_error": "In our tests on 28 metals, its plasma frequencies missed the measured ones by 13% in the median and were mostly too high, most of all in the magnets Fe and FeSn, at 1.7 and 2.6 times the measured."}, "notes": ["BoltzTraP2 interpolated the bands from 1030 irreducible k-points. The sums over the Fermi surface are at 300 K, without spin–orbit coupling. The plasma frequency is Drude's, unscreened. All electrons are taken to have one mean free path λ, which isn't calculated. Correlations that make electrons heavier are left out."], "structure": {"cell": {"a": 4.588, "c": 22.493}, "sites": [["Sc", "6c", 0, 0, 0.1243], ["Sc", "6c", 0, 0, 0.3743], ["Ni", "6c", 0, 0, 0.2495], ["Zn", "3a", 0, 0, 0], ["Ga", "3b", 0, 0, 0.5]], "relaxed_in": "r²SCAN", "starting_structure": "a calculated one from the Alexandria database"}, "values": {"plasma_frequency_eV": 4.64, "rms_fermi_velocity_1e5_m_per_s": 4.82, "resistivity_times_mean_free_path_1e-16_ohm_m2": 11.2, "lowest_plasma_frequency_eV": 4.62, "highest_plasma_frequency_eV": 4.66, "resistivity_times_mean_free_path_along_best_axis_1e-16_ohm_m2": 11.2, "resistivity_times_mean_free_path_along_worst_axis_1e-16_ohm_m2": 11.3}, "ground_state": {"method": "r²SCAN", "program": "dft", "energy_above_hull_meV_per_atom": 44, "magnetic_order": "none"}, "notes_on_the_results": {"notes": ["The plasma frequency is 4.66 eV in the ab plane and 4.62 along c, with a root mean square of 4.64. On their own k-mesh, these sums have 0.61 states per eV and atom at the Fermi level.", "The resistivity times λ is 11.2 × 10⁻¹⁶ Ω m² in the ab plane and 11.3 along c, with a harmonic mean of 11.2."]}, "run_times": {"this_property": ["r²SCAN single point with band energies, 2 runs (8 atoms, 392 k-points): 16 s (bands at 58 k-points) and 22 s (bands at 144 k-points) on 4 vCPUs (AMD EPYC).", "r²SCAN single point with band energies, 5 runs (8 atoms, 392 k-points): from 10 s (bands at 396 k-points) to 17 s (bands at 1,030 k-points) on 16 vCPUs (AMD EPYC), summing to 65 s.", "BoltzTraP2, band interpolation and Boltzmann transport, 4 runs (8 atoms, 5 bands): from 5 s (58 irreducible k-points) to 8 s (1,030 irreducible k-points) on 4 vCPUs (AMD EPYC), summing to 23 s.", "Together these used 21 vCPU-minutes."]}}